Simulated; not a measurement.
{"formula": "Ba2InGaO5", "space_group": "Cmc2_1", "property": "band gap under pressure", "method": {"name": "r²SCAN, from cells of slightly less and more volume with the shape and atoms relaxed, at 0 K", "program": "dft", "known_error": "In our tests of r²SCAN on nine mostly stiff crystals without moments, the gap's dE/d ln V was on average 1.0 eV from the measured one and its dE/dP 7 meV per GPa, though a soft crystal's error per GPa can be many times that."}, "notes": ["The remaining notes are on the crystal's structure and ground state.", "The gap in r²SCAN is typically 20 to 30% too narrow, by our tests."], "caution": "Some of these results are doubtful; see the notes after them.", "structure": {"cell": {"a": 3.409, "b": 15.148, "c": 11.095}, "sites": [["Ba", "4a", 0, 0.1105, 0], ["Ba", "4a", 0, 0.134, 0.3605], ["In", "4a", 0, 0.2115, 0.6504], ["Ga", "4a", 0, 0.4431, 0.2369], ["O", "4a", 0, 0.0524, 0.6568], ["O", "4a", 0, 0.2906, 0.0259], ["O", "4a", 0, 0.3217, 0.2791], ["O", "4a", 0, 0.3488, 0.6738], ["O", "4a", 0, 0.4998, 0.3803]], "relaxed_in": "r²SCAN", "starting_structure": "a calculated one from the Alexandria database"}, "values": {"gap_slope_with_pressure_meV_per_GPa": null, "gap_slope_with_log_volume_eV": null, "least_direct_gap_slope_with_log_volume_eV": -1.64, "hydrostatic_bulk_modulus_GPa": 80.1}, "ground_state": {"method": "r²SCAN", "program": "dft", "energy_above_hull_meV_per_atom": 90, "band_gap_eV": 2.76, "magnetic_order": "none"}, "notes_on_the_results": {"notes": ["With 2% less and more volume (steps of 0.02 in ln V), and the shape and atoms relaxed, the pressure changes by +1.68 and −1.52 GPa, which is a bulk modulus of 80.1 GPa. Each 1% of volume changes a by 0.22%, b by 0.28% and c by 0.49%.", "The r²SCAN gap changes by +13 meV when squeezed and by −31 meV when stretched. Those make no single slope, as the top of the valence bands moves to another k-point when squeezed. The squeezed side alone gives a dE/d ln V of −0.63 eV and the stretched side −1.54, and neither counts as a result.", "The least direct gap changes by +35 meV when squeezed and by −31 meV when stretched, so its dE/d ln V is −1.64 eV and its dE/dP is 20.5 meV per GPa.", "The remaining notes are on the crystal's structure and ground state.", "The crystal lies 90 meV per atom above another structure of this formula, one from the Materials Project in space group Imma."]}, "run_times": {"this_property": ["r²SCAN relaxation in a fixed cell, 8 runs (18 atoms, 144 k-points): from 12 s (3 steps) to 30 s (6 steps) on 16 vCPUs (AMD EPYC), summing to 2.3 min.", "r²SCAN single point with band energies, 3 runs (18 atoms, 40 k-points): from 17 s (bands at 27 k-points) to 19 s (bands at 29 k-points) on 4 vCPUs (AMD EPYC), summing to 54 s.", "Together these used 40 vCPU-minutes."]}}